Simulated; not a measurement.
{"defect": "O in place of N", "place": "4.2 Å inside the electrode from interface 1", "stack": "amorphous ZrO₂ between TiN(001) electrodes", "series": ["O in place of N, in a stack of amorphous ZrO₂ between TiN(001) electrodes, by its depth"], "model": "The clean cell has 286 atoms and an area of 116 Å², with sides of 10.8 and 10.8 Å. It repeats the electrode and the oxide with no vacuum, so it's a shorted capacitor with two interfaces, whose outer planes of metal are 19.0 Å apart. The electrode is 5 atomic planes of rock-salt TiN(001). It has r²SCAN's lattice. The oxide has its exact formula, with no further oxygen for the electrode. So thin a glass lies partly in layers along the electrodes. The learned potential PET-MAD melted the oxide and cooled it over 19 ps to its bulk's density, with springs that kept the electrode whole and the layers from mixing. r²SCAN took the lowest of 2 such stacks, moved oxygen between its faces and its middle to let out a frozen charge, tried 28 local disturbances on it (none of the last round lowered it by over 0.06 eV), and relaxed its atoms and period. It is one model, and a real interface has many structures. A barrier comes from a straight line through the oxide's inner potentials, extended towards the metal, though in a glass they can bend. ", "method": "Plane-wave PAW DFT, with waves that fade out about a cutoff of 510 eV and end at 561, a shifted 2×2×1 k-mesh and 0.2 eV of Gaussian smearing, extrapolated to none. The meta-GGA r²SCAN relaxed all the atoms. The screened hybrid HSE06, the meta-GGA LAK and the GGA PBEsol are single points on its structures. Each functional's last run had a search for lower electronic states, and a free spin unless a note says otherwise. A hybrid gives the oxide the widest gap of these, and is the least suited to the metal. The learned potential PET-MAD relaxed 11 starts at this site. r²SCAN relaxed 1 of the resulting forms. Before r²SCAN's lowest form was chosen, another learned potential relaxed 64 distortions of the best so far, which gave no new form to try. The lattice is the clean stack's. Every formation energy includes r²SCAN's step to a 4×4×1 mesh, which is +0.00 eV. The oxide's band edges are its bulk's in the same functional, lined up by the potential at its inner atoms. A glass's lie in the tails of its bands. The cell is neutral, so any charge on the defect comes from the electrodes, whose Fermi level sets it. Every value is for this cell's 8.6 × 10¹³ defects per cm², with no correction to a lone defect. Inside the oxide that density favours smaller charges, lowers a positive defect's levels and raises a negative one's. No value has vibrations or temperature.", "known_errors": "Against 10 measured barriers for electrons, in stacks with stoichiometric interfaces, HSE06 was 1.34 eV off on average (42% of their size), mostly too low. That failed our check, as it did no better between like cases than predicting no change. Against 8 measured barriers for electrons, in stacks with oxidised interfaces, HSE06 was 0.80 eV off on average (25% of their size), mostly too low. That failed our check, as it did no better between like cases than predicting no change. A defect's shift of the barrier had the measured sign in 9 of 9 cases in HSE06, as a median over sites, though 7 of those medians were under 0.1 eV. No formation energy or size of a shift was checked. Where this model's barriers differ from a real gate's, a defect inside the oxide can take another charge there, and its energy differs by about its charge times that. In r²SCAN, doubling the cell's area (at one k-point) lowered the formation energies of charged defects inside the oxide by 0.07 to 0.21 eV in HfO₂ (four cases, averaging 3.5% of their mean size) and by 0.4 to 0.5 eV in SiO₂ (three, 23%). It moved two in amorphous Al₂O₃ by −0.1 and +0.7 eV, the second of which had rebuilt the small cell's glass, and two at an interface by up to 0.06 eV. A harder search, from other random starts, agreed within 0.02 eV in 22 of 23 sampled cases, and lowered one O vacancy in a glass by 1.4 eV (23%). Both used only PET-MAD. Further starts from another learned potential lowered 5 of 50 cases by over 0.1 eV, by a median of 0.4 eV (19%) and up to 4.8, and the method says whether this case had those. No search annealed, so a lower form can still be missed, above all in a glass.", "notes": ["In HSE06, LAK, r²SCAN and PBEsol the oxide's inner atoms hold a little charge at the Fermi level, in the tails of the electrode's states or in states of their own.", "In HSE06 the spins of far atoms differ from the clean stack's, which adds noise to that energy."], "conventions": "A formation energy exchanges atoms with O₂ molecules and N₂ molecules. Edges and peaks count from the Fermi level, and the near atoms' places from the defect, with z rising through the oxide from interface 1 to 2. The barrier runs from the Fermi level to the oxide's conduction edge. The bands' shift fades towards a far electrode because the two are shorted. The barrier's shift follows that of the bands back to the nearer interface, and a positive one raises the electrode's effective work function.", "the_site_in_the_clean_stack_in_r²SCAN": [{"atom": "N63", "bonds_angstrom": ["Ti 2.09", "Ti 2.09", "Ti 2.11", "Ti 2.12", "Ti 2.12", "Ti 2.13"], "bader_charge": -1.84}], "formation_energy_eV": {"HSE06": -1.66, "LAK": -1.8, "r²SCAN": -1.78, "PBEsol": -1.66}, "shift_of_that_barrier_eV": {"HSE06": -0.04, "LAK": -0.02, "r²SCAN": -0.02, "PBEsol": -0.01}, "agreement_of_the_functionals": {"formation_energy": "the same sign in all, with a spread of 0.14 eV, or 8% of its mean size", "shift_of_the_barrier": "within 0.02 eV of zero in some, with a spread of 0.03 eV"}, "relaxed_structure": {"r²SCAN": {"bonds_angstrom": {"O287": {"Ti45": 2.16, "Ti97": 2.16, "Ti78": 2.2, "Ti67": 2.2, "Ti74": 2.21, "Ti57": 2.23}}, "largest_move_of_a_host_atom_angstrom": {"within 5 Å": 0.09, "beyond": 0.06}, "near_atoms_angstrom": {"O287": [0.0, 0.0, 0.0], "Ti45": [0.0, -0.02, -2.16], "Ti97": [-0.02, 0.0, 2.16], "Ti78": [-0.42, 2.16, -0.01], "Ti67": [2.16, 0.42, -0.01], "Ti74": [0.43, -2.17, 0.0], "Ti57": [-2.18, -0.44, -0.02], "N51": [-0.41, 2.06, -2.09], "N92": [0.41, -2.07, 2.09], "N85": [2.07, 0.41, 2.1], "N75": [1.65, 2.48, 0.01], "N33": [2.06, 0.4, -2.12], "N53": [-2.49, 1.64, -0.01], "N79": [-2.08, -0.42, 2.1], "N62": [2.48, -1.66, -0.02], "N27": [-2.07, -0.43, -2.12], "N54": [-1.66, -2.5, 0.01]}}}, "electrons": {"HSE06": {"oxide_edges_nearest_the_defect_in_the_clean_stack_eV": {"valence": -4.07}, "bader_charges": {"O287": -1.5, "Ti45": 1.88, "Ti97": 1.87, "Ti78": 1.85, "Ti67": 1.86, "Ti74": 1.86, "Ti57": 1.87}, "their_changes_from_the_clean_stack": {"Ti45": 0.0, "Ti97": 0.0, "Ti78": -0.01, "Ti67": -0.01, "Ti74": -0.01, "Ti57": -0.01}, "spin_on_the_near_atoms_muB": 0.0, "shift_of_the_oxide's_bands_eV_by_distance_from_that_interface": {"4 Å": -0.05, "7 Å": -0.09, "9 Å": -0.13, "12 Å": -0.16, "15 Å": -0.16}}, "LAK": {"oxide_edges_nearest_the_defect_in_the_clean_stack_eV": {"valence": -3.36}, "bader_charges": {"O287": -1.48, "Ti45": 1.9, "Ti97": 1.89, "Ti78": 1.88, "Ti67": 1.88, "Ti74": 1.89, "Ti57": 1.89}, "their_changes_from_the_clean_stack": {"Ti45": -0.01, "Ti97": 0.0, "Ti78": -0.01, "Ti67": -0.01, "Ti74": -0.01, "Ti57": -0.01}, "spin_on_the_near_atoms_muB": 0.0, "shift_of_the_oxide's_bands_eV_by_distance_from_that_interface": {"4 Å": -0.02, "7 Å": -0.02, "9 Å": -0.03, "12 Å": -0.03, "15 Å": -0.03}}, "r²SCAN": {"oxide_edges_nearest_the_defect_in_the_clean_stack_eV": {"valence": -3.25}, "bader_charges": {"O287": -1.47, "Ti45": 1.83, "Ti97": 1.82, "Ti78": 1.81, "Ti67": 1.82, "Ti74": 1.82, "Ti57": 1.82}, "their_changes_from_the_clean_stack": {"Ti45": 0.0, "Ti97": 0.0, "Ti78": -0.01, "Ti67": -0.01, "Ti74": -0.01, "Ti57": -0.01}, "spin_on_the_near_atoms_muB": 0.0, "shift_of_the_oxide's_bands_eV_by_distance_from_that_interface": {"4 Å": -0.01, "7 Å": -0.02, "9 Å": -0.02, "12 Å": -0.03, "15 Å": -0.03}}, "PBEsol": {"oxide_edges_nearest_the_defect_in_the_clean_stack_eV": {"valence": -2.83}, "bader_charges": {"O287": -1.4, "Ti45": 1.74, "Ti97": 1.73, "Ti78": 1.72, "Ti67": 1.73, "Ti74": 1.73, "Ti57": 1.73}, "their_changes_from_the_clean_stack": {"Ti45": 0.0, "Ti97": 0.0, "Ti78": -0.01, "Ti67": -0.01, "Ti74": 0.0, "Ti57": 0.0}, "spin_on_the_near_atoms_muB": 0.0, "shift_of_the_oxide's_bands_eV_by_distance_from_that_interface": {"4 Å": -0.01, "7 Å": -0.01, "9 Å": -0.02, "12 Å": -0.01, "15 Å": -0.02}}}, "run_times": ["search of the defect's forms with the learned potential PET-MAD (286 atoms): 109 s on 16 vCPUs (Intel Xeon).", "relaxation with r²SCAN, 2 runs (286 atoms): 113 to 1,269 s each on 16 vCPUs (AMD EPYC).", "single point with r²SCAN, 2 runs (286 atoms): 1,453 to 2,444 s each on 16 vCPUs (AMD EPYC, Intel Xeon).", "relaxations with a learned potential, and not DFT (286 atoms): 10 s on one shared H100.", "single point with r²SCAN, 2 runs (286 atoms): 1,128 to 1,244 s each on 32 vCPUs (AMD EPYC, Intel Xeon).", "single point with HSE06, 2 runs (286 atoms): 205 to 397 s each on one H200.", "single point with LAK, 2 runs (286 atoms): 1,399 to 2,735 s each on 16 vCPUs (AMD EPYC).", "single point with PBEsol, 2 runs (286 atoms): 703 to 1,572 s each on 16 vCPUs (AMD EPYC, Intel Xeon)."]}